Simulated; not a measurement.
{"fragment": "TaF5", "formula": "TaF5", "covered_by": "Al*, 24 in the cell, or 17.2 a nm²", "face": "Al₃Ta(110)", "about": "Part of a network of reactions for the thermal atomic layer deposition of Al3Ta on itself. The slab was cut from the crystal at rev-vdW-DF2's lattice (a = 3.846, c = 8.550 Å), and is 8.1 Å thick, with its lowest 57% of atoms held and Al outermost. In rev-vdW-DF2 it had the lowest surface energy of 23 endings of 9 low-index faces that aren't polar, each in its smallest cell, at chemical potentials midway between those of the film's equilibria with its two neighbouring solids. In rev-vdW-DF2's tests of this slab with Cl, CO and an adatom, a finer k-mesh than the energies' moved an energy of adsorption by up to 0.01 eV (0.7%), a wider cell (where the site was the same) by 0.01 eV (0.6%), and more held layers by 0.04 eV (2.3%), where the percentages are of those energies' mean size.", "method": "Plane-wave PAW DFT in our DFT code. rev-vdW-DF2 made the structures and vibrations, from starts that learned potentials proposed, and r²SCAN+rVV10, optB88-vdW and RPBE are single points on those structures. optB88-vdW is close kin to rev-vdW-DF2, so their agreement shows little. RPBE has no dispersion, so it binds large fragments too weakly, to the slab and to each other. A star marks what is adsorbed. Energies are electronic, with no zero-point energy unless they say so. PET-MAD ran with D3 dispersion. The slab is Al66Ta18, with its lowest 48 atoms held, in a cell of 1.40 nm² by 27.5 Å, with a dipole correction. Its k-mesh is 2×2 shifted for structures and 3×3 for energies, which are extrapolated from a Gaussian smearing of 0.2 eV. Each energy had a search for lower electronic states. rev-vdW-DF2's also tested for a magnet, and the other methods have spin only where it found one. In a bond or a structure the slab's atoms are marked (s) and the layer's (l), and z is from the slab's highest atom under the layer alone. Atoms count as bonded within 1.22 times the sum of their covalent radii plus 0.1 Å, and hollows of different stacking aren't told apart. Wavenumbers are with the slab held still, so by the reduced mass the stretch of a bond to one of its atoms is too low, by up to about half where that atom is much the lighter. The layer is held still too, so the stretch of a heavy atom's bond to one of its light atoms can be several times too low. The layer serves as the surface. Its atoms stay near their places in the lowest arrangement found in which all touch the slab, and none of the slab's moves by over about 1.8 Å. Each energy is taken against that layer alone. Whatever the equation names is added to the whole layer. Whether such a layer would form, or last at a process's temperature, isn't tested here.", "the_layer_alone_in_rev-vdW-DF2": {"copies_by_their_bonds": {"Al to 1 Al": 12, "Al to 5 Al": 6, "Al to 4 Al and 1 Ta": 6}, "contacts_of_bonding_length_between_copies": {"Al–Al": 72}}, "known_errors": ["Against 9 binding energies of H, O and small molecules on Ru, Rh and Ir, derived from measurements, the mean absolute error was 0.33 eV (29% of the mean size) in rev-vdW-DF2, 0.49 (43%) in r²SCAN+rVV10, 0.33 (29%) in optB88-vdW and 0.29 (25%) in RPBE. In rev-vdW-DF2, all of them were too strong. RPBE's error is mostly that of NH₃ and two alkanes, which it binds too weakly or not at all. In rev-vdW-DF2, 7 differences between them of over 0.2 eV (0.61 on average) were 25% off, and 100% had the right sign. So rev-vdW-DF2 missed our pass mark (0.2 eV and 25%, with differences under 50% off and 85% right in sign). Trends between faces are barely tested. No measured case had a halogen, a precursor or a large ligand, or was on Mo or a compound.", "In all 26 whole reactions that were checked against tabulated enthalpies (of metal halides, carbonyls and RuO₄), all four methods put the way from the gaseous precursor to the film too far uphill, by a mean 1.6 to 1.9 eV a molecule (47% to 57% of the mean size). Their spread doesn't show this error, and how it's shared among the steps is unknown.", "That check is of clean faces. Among spectators only two values were checked, water's binding among O on Ru and CO's barrier to burning among O on Rh (with 0.44 of a layer, against the measured 0.5), and the mean absolute error was 0.18 eV (20% of the mean size) in rev-vdW-DF2, 0.33 (37%) in r²SCAN+rVV10, 0.18 (21%) in optB88-vdW and 0.27 (30%) in RPBE. These are too few for a pass.", "A lower arrangement may exist. A fragment that is no step's reactant has seldom had such a start.", "Of 161 random states and tops on covered faces, a search twice as long from another seed found one lower by over 0.1 eV for 29 (18%), by 1.12 eV at most, and only a higher one for 25. It found one for 1 of the 2 that had none.", "In 14 random cases with no spin in the narrower cells, VASP's r²SCAN+rVV10 gave the saddles' heights over their two ends within 0.008 eV of this program's on average (1.0% of their mean size), and 0.04 eV at worst."], "search": "The learned potential PET-MAD relaxed 112 starts, and then 96 changes to the lowest. The starts brought the free molecule down onto the layer, and as that could bond its centre to the surface, 72 more were docked. Another learned potential relaxed the lowest again, with more starts. DFT relaxed 5 of the proposed structures.", "reaction": "TaF5(g) → TaF5*", "its_energy_eV": {"covered": {"rev-vdW-DF2": -0.87, "r²SCAN+rVV10": -1.11, "optB88-vdW": -1.01, "RPBE": 0.11, "range": "1.22 eV, 157% of their mean size (0.24 eV without RPBE)", "signs": "differ, but only by RPBE's"}, "clean": {"rev-vdW-DF2": -2.21, "r²SCAN+rVV10": -2.57, "optB88-vdW": -2.34, "RPBE": -0.88}}, "rise_from_the_clean_face_eV": {"rev-vdW-DF2": 1.34, "r²SCAN+rVV10": 1.46, "optB88-vdW": 1.34, "RPBE": 0.99, "range": "0.47 eV, 37% of their mean size (0.12 eV without RPBE)", "signs": "agree"}, "in_rev-vdW-DF2": {"bonded": "Ta to 5 Al; F to 1 Al (×3)", "bonded_on_the_clean_face": "Ta to 4 Al and 1 Ta; F to 1 Al (×4)", "bonds_to_the_slab_Å": {"Ta1–Al(l)": [2.89, 2.99, 3.07, 3.08, 3.17], "F3–Al(l)": [1.87], "F4–Al(l)": [1.82], "F6–Al(l)": [1.89]}, "own_bonds_Å": {"Ta1–F2": 1.89, "Ta1–F3": 2.09, "Ta1–F4": 2.13, "Ta1–F5": 1.9, "Ta1–F6": 2.06}, "bader_charge_e": -1.67, "bader_charges_e": {"Ta1": 2.16, "F2": -0.67, "F3": -0.84, "F4": -0.86, "F5": -0.61, "F6": -0.85}, "work_function_eV": {"the_layer_alone": 4.35, "with_it": 4.96}, "structure_Å": "Ta1 0.00 0.00 4.64; F2 1.69 -0.70 5.10; F3 1.03 1.81 4.77; F4 -1.57 1.45 4.63; F5 -0.43 0.13 6.48; F6 -1.55 -1.36 4.72; Al(l) -1.70 2.04 2.91; Al(l) -0.19 0.12 1.76; Al(l) 1.13 -2.14 2.74; Al(l) -1.62 -2.00 2.94; Al(l) 1.23 2.12 2.93"}, "run_times": ["a search for a fragment's layers with the learned potential PET-MAD (114 atoms): 2,377 s on 16 vCPUs (AMD EPYC).", "anneals by molecular dynamics, and relaxations with a learned potential, and not DFT (108 atoms): 143 s on one shared H100.", "relaxations with a learned potential, and not DFT, 2 runs (108 to 114 atoms): 1 to 22 s each on one shared H100.", "rev-vdW-DF2 relaxation of a slab in our DFT code, 7 runs (108 to 114 atoms): 69 to 888 s each on 16 vCPUs (AMD EPYC, Intel Xeon).", "rev-vdW-DF2 single point on a slab in our DFT code, with a search for lower electronic states, 5 runs (108 to 114 atoms): 64 to 701 s each on 16 vCPUs (AMD EPYC, Intel Xeon).", "a search for a fragment's poses with the learned potential PET-MAD (114 atoms): 882 s on 16 vCPUs (AMD EPYC).", "r²SCAN+rVV10 single point on a slab in our DFT code, with a search for lower electronic states, 2 runs (108 to 114 atoms): 146 to 344 s each on 16 vCPUs (AMD EPYC, Intel Xeon).", "optB88-vdW single point on a slab in our DFT code, with a search for lower electronic states, 2 runs (108 to 114 atoms): 74 to 84 s each on 16 vCPUs (Intel Xeon).", "RPBE single point on a slab in our DFT code, with a search for lower electronic states, 2 runs (108 to 114 atoms): 72 to 95 s each on 16 vCPUs (AMD EPYC, Intel Xeon).", "rev-vdW-DF2 force constants of an adsorbate by finite differences in our DFT code (114 atoms): 900 s on 16 vCPUs (Intel Xeon)."]}